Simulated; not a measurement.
{"formula": "CrVSe4", "space_group": "P2/m", "property": "Bader charges", "method": {"name": "r²SCAN+rVV10, with Bader's analysis of the density", "program": "our DFT code", "known_error": "In our tests on over 100 crystals, our DFT code's and VASP's mean charges of an element differed by 0.01 e in the median, and by about 0.3 e at most, in perchlorates, where our DFT code's match a calculation with all the electrons."}, "notes": ["A Bader charge is not an oxidation state: in a salt it's usually smaller, and in an alloy it also counts how the atoms share the space.", "Our own script averages the atoms' charges, and gives any maximum of the density on a bond between two like atoms of a non-metal or metalloid to those atoms.", "Electrons between the atoms, as in an electride, count as an atom's unless the density has a maximum there.", "The remaining notes are on the crystal's structure and ground state.", "Without a U, r²SCAN+rVV10 can turn an insulating sulfide or selenide with moments into a metal, as r²SCAN did GaV₄S₈ in our tests, though most such metals had no gap in HSE06 either.", "r²SCAN+rVV10 can give a metal moments that are too large, or that the real one lacks, and can choose the wrong order."], "caution": "The crystal's structure or ground state is in some doubt; see the notes after the results.", "structure": {"cell": {"a": 6.039, "b": 3.459, "c": 5.89, "beta": 89.94}, "sites": [["Cr", "1a", 0, 0, 0], ["V", "1e", 0.5, 0.5, 0], ["Se", "2m", 0.3328, 0, 0.7471], ["Se", "2n", 0.1683, 0.5, 0.2501]], "relaxed_in": "r²SCAN+rVV10", "starting_structure": "a calculated one from the Alexandria database"}, "values": {"mean_charges_e": {"Cr": 1.2, "V": 1.44, "Se": -0.66}, "mean_basin_volumes_Å3": {"Cr": 10.1, "V": 9.7, "Se": 25.8}}, "ground_state": {"method": "r²SCAN+rVV10", "program": "our DFT code", "energy_above_hull_meV_per_atom": 43, "magnetic_order": "ferromagnetic", "kind_of_order_is_decided_in_this_method": false}, "notes_on_the_results": {"notes": ["The remaining notes are on the crystal's structure and ground state.", "The crystal's relaxation moved far from the starting structure.", "The magnetic order is undecided, since the lowest states are too close to rank with confidence."]}, "run_times": {"this_property": ["Our DFT code, r²SCAN+rVV10 single point with Bader charges (6 atoms, 720 k-points, spin-polarised): 2.6 min on 16 vCPUs (AMD EPYC)."]}}